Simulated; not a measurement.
{"formula": "EuTe", "space_group": "Fm-3m", "property": "sound speeds, the Debye temperature, and rough estimates of the thermal conductivity", "method": {"name": "Christoffel's equation for sound, starting from the crystal as relaxed in AM05", "program": "VASP 6.6.1", "run_in": "AM05", "by_quantity": ["Debye temperature, longitudinal speed of sound, transverse speed of sound: AM05, from the elastic constants"], "in_general": "The elastic constants, from strained cells in the ground state's own method, give the speeds and the Debye temperature. Cahill's model gives the conductivity of a glass, and Slack's formula a rough one for the crystal, with no scattering calculated and the anharmonicity guessed from Poisson's ratio. In our test on 51 measured crystals, with r²SCAN's elastic constants, Slack's was typically off by a factor of 2.6, either way. The ground state's own program gives the stresses. Our own scripts fit the elastic constants to them, and apply the published formulas.", "caveats": ["The ground state's runs didn't search the filling of the open d or f shell, so a state of lower energy, perhaps with a gap, may have been missed."]}, "structure": {"cell": {"a": 6.405}, "sites": [["Eu", "4a", 0, 0, 0], ["Te", "4b", 0.5, 0.5, 0.5]], "relaxed_in": "AM05", "starting_structure": "a measured one from the Crystallography Open Database"}, "values": {"longitudinal_sound_speed_of_a_polycrystal_in_km/s": 3.17, "shear_sound_speed_of_a_polycrystal_in_km/s": 1.91, "Debye_mean_of_the_sound_speeds_in_km/s": 2.03, "highest_sound_speed_in_any_direction_in_km/s": 3.82, "lowest_sound_speed_in_any_direction_in_km/s": 1.5, "acoustic_impedance_of_a_polycrystal_in_MRayl": 22.4, "Debye_temperature_from_the_elastic_constants_in_K": 189, "least_lattice_thermal_conductivity_at_300_K_by_Cahill's_model_in_W/(m_K)": 0.37, "lattice_thermal_conductivity_at_300_K_by_Slack's_formula_in_W/(m_K)": null}, "notes_on_the_results": {"notes": ["Sound, from the elastic constants by VASP's AM05: in a polycrystal 3.17 km/s lengthwise and 1.91 in shear, from a bulk modulus of 36.9 GPa, a shear modulus of 25.7 GPa and a density of 7.07 g/cm³. Its acoustic impedance is 22.4 MRayl.", "The three waves' speeds in km/s are 3.82, 1.50 and 1.50 along a. Over all directions they range from 1.50 to 3.82.", "Debye temperature: 189 K, from a mean speed of 2.03 km/s, which is over the single crystal's directions and weights the slowest waves most.", "Cahill's model gives 0.37 W/(m K) at 300 K for the conductivity that its lattice would have as a glass, which is roughly the least that it could have.", "In AM05 it is a metal, whose electrons carry and scatter heat, so Slack's estimate is left out."]}, "run_times": {"this_calculation": ["The learned potential PET-OMat, finite-difference Hessian to precondition DFT's relaxation, 3 runs (2 atoms): 1 s each on 4 vCPUs (AMD EPYC), summing to 3 s.", "VASP, AM05 relaxation in a fixed cell for the elastic constants, 3 runs (2 atoms, 18×18×18 k-mesh, spin-polarised, 1 step): 79 s to 9.9 min each on 16 vCPUs, summing to 19 min.", "Together these used 5.0 vCPU-hours."]}}